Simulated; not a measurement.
{"property": "capture of carriers at a defect's level", "host": "β-Si₃N₄", "formula": "Si3N4", "space_group": "P6_3/m", "defect": "Ir on a site of Si", "symbol": "Ir_Si", "level": "(-3/-4)", "series": ["Capture at the levels of Ir_Si in β-Si₃N₄", "Capture at the (-3/-4) level of Ir_Si in β-Si₃N₄, alone and with a neighbouring defect", "Capture at the (-3/-4) level of defects on a site of Si in β-Si₃N₄", "Capture at the (-3/-4) level of Ir on a cation's site, in several hosts"], "method": "Every value is calculated by DFT, and not measured, in our plane-wave PAW DFT code. Each is under its method's name: the screened hybrid HSE06; DD-r²SCAN, which is r²SCAN with a share of 1/ε∞ = 0.248 of unscreened exact exchange; the middle-range hybrid HISS; or plain r²SCAN, whose gap is too narrow. The cell has 168 sites, on r²SCAN's lattice, with one mean-value k-point and smooth cutoffs centred on 480 eV (HSE06 and HISS) and 570 eV (DD-r²SCAN and r²SCAN). Each charge's start came from a search of many sites, shapes and spins in r²SCAN and HSE06. HSE06 relaxed those starts. To find two states that a downhill path joins, one charge's structure is then given the other charge and relaxed. Each method relaxed both states at those spins, and followed each along the line through the minima, with closed shells kept unpolarised. Lower electronic states were searched for at both minima's structures, and not at the other points. The points take a looser SCF tolerance than the default, which moved a test's energy by under 0.2 meV. Where the carrier leaves its orbital on the defect, the difference of the two curves is extended as a straight line. Levels have Kumagai and Oba's correction (Phys. Rev. B 89, 195205), and count from that method's own band edges. The ions beyond the cell are added, as a second vibration that a point charge displaces, to the relaxation energies, Huang–Rhys factors, light, barriers and cross-sections. Cross-sections follow Alkauskas, Yan and Van de Walle (Phys. Rev. B 90, 075202), on each method's anharmonic curves. All take HSE06's electron–phonon coupling with the bands within 26 meV of the edge, uncorrected for the cell's charge, and a point charge's Sommerfeld factor at HSE06's harmonic mean mass. That analysis is by our own code. There is no spin–orbit coupling, dispersion term, vibrational entropy or narrowing of the gap by vibrations.", "lab_check": {"result": "This kind missed most of the marks that were set before it was compared with measurements. Only its levels passed. The figures are HSE06's, mostly for Si, Ge and GaN, and no gate oxide or silicon nitride was checked.", "levels": "Passed in HSE06 and DD-r²SCAN, and missed in the other two. 55 of 57 were found, and missed by 0.13 eV on average (10% of the gap), and by up to 0.67. DD-r²SCAN's missed by 0.13, HISS's by 0.18 and r²SCAN's by 0.28. Differences within a host missed by 0.14 eV, which is 90% of their mean size, though those over 0.2 eV had the right sign in 93% of pairs. The only three in oxides (Ga₂O₃ and ZnO) were all about 0.4 eV too shallow (34 to 71% of their depth). HSE06's gaps of GaN and AlN are 8% too narrow, and the other hybrids' 5 to 16% too wide. Oxides' gaps may be further off.", "relaxation_energies": "Missed. 20 were too large by 0.17 eV on average (53% of the measured mean), as an offset and not a factor, and the other hybrids' were larger still. In GaN about 0.07 eV of that comes from how the measured ones are defined. Changes within a host were good to 28%, and those over 0.1 eV had the right sign in 96% of pairs. Ten phonon energies were 37% too low, largely as they leave out the ions beyond the cell.", "light": "Missed. All 16 energies were too low, by 0.45 eV on average (17%; DD-r²SCAN's missed by 12% and HISS's by 11%) and by up to 1.3 in ZnO, though changes over 0.2 eV within a host all had the right sign. Ten widths in GaN were within 11% on average, but their order was unreliable.", "cross_sections": "Missed badly. 30 of 44 got a value. The 16 that release under three times their relaxation energy were off by a median factor of 10, and by up to 10⁵. The other 14 were off by a median factor of about 6,000, and by up to 10¹⁰ or more, nearly all too low, as were all 7 at attractive centres.", "barriers": "Missed. The cross-sections' own had a value for only 11, which missed by 0.02 eV on average, or as much as their size. Of the 16 classical barriers on the curves, 8 were under 0.1 eV, and the rest were 0.12 to 2.3 eV. So a high barrier or a small cross-section here doesn't show that the real capture is slow."}, "known_error": "A random sample, of 69 levels of 25 defects, was repeated in HSE06 in a cell about twice as large, at one k-point. In gaps over 2 eV the levels moved by 0.3% of the gap on average, the relaxation energies by 1.5% of their mean and the barriers by 5% of theirs. In narrower gaps those were 1.3%, 7% and 27%, the last mostly in a few cases. Cross-sections typically moved under twofold, but at worst by over 10⁵ (in Ge). By the later, fuller set of those repeats, about one in nine distances between the minima, and one in seven Huang–Rhys factors, moved by 10% or more. Searching 26 crossings in all coordinates changed their barriers by about 20% of their mean, and lowered 5 by over 0.1 eV. In a small cell, VASP's HSE06 repeated 172 sums of the two relaxation energies to 0.3% of their mean in the wider gaps, and to 0.5% in the narrower. In one more it ended in another electronic state, and was 55% higher. A barrier that rests on an extended curve is rough. Searching 47 defects again, with three times the random moves, found a state that was over 0.1 eV lower at 5 of their 154 stable charges (3%), all in oxides.", "definitions": "Q is the mass-weighted distance along the straight line from the higher charge's minimum (x = 0) to the lower's (x = 1). A charge's relaxation energy is its energy at the other's structure above its own minimum. Its phonon energy is from the cell's curvature along Q about that minimum, and its Huang–Rhys factor counts the phonons in its relaxation. A barrier on the curves is the least classical energy at which the two states meet, with the carrier at its band's edge. Tunnelling or a crossing off the line can make a real activation energy far lower, and a repulsive centre's field adds to it. Marcus's is (released − λ)²/4λ, for the mean relaxation energy λ, where the two are within twofold. A capture is inverted if it releases more than the final charge's relaxation energy. Light's energies are vertical ones, between the level and that band's edge. They're given where they lie in the gap and both charges keep the carrier on the defect, and don't show that it glows. A width is at half height, for a Gaussian. It takes one vibration along the line for all those in the cell, and so is narrower than they would give wherever soft and stiff ones both take part. A cross-section is for direct capture by many phonons alone, into one final structure, and is the coefficient over √(3kT/m), with the density-of-states mass. It leaves out capture through excited or hydrogen-like states, other vibrations, Auger capture and light, so a real one can be far larger. The carrier is taken to be in its band, though many oxides trap holes by themselves. A host's atom between the sites, with an empty site beside it, has sometimes just swung aside by about 1 Å, with its bonds whole. A small v is a vacancy.", "notes_with_values_in_HSE06_unless_they_name_another_method": ["Some of these results are doubtful; see the notes after them."], "band_gap_eV": {"HSE06": 5.77, "DD-r²SCAN": 6.95, "HISS": 6.62, "r²SCAN": 4.99}, "distance_between_the_minima_u½Å": {"HSE06": 3.94, "DD-r²SCAN": 4.35, "HISS": 4.34, "r²SCAN": 3.8}, "longest_move_of_an_atom_Å": {"HSE06": 0.25, "DD-r²SCAN": 0.26, "HISS": 0.26, "r²SCAN": 0.23}, "part_of_each_relaxation_energy_from_ions_beyond_the_cell_eV": 0.21, "states": [{"charge": -3, "net_spin_μB": 0, "structure_in_HSE06": "One N lies between the sites, with 3 Si at 1.70 to 1.91 Å and 1 Ir at 2.09 Å. One Ir lies 0.49 Å from a 4-fold site of Si, with 4 N at 2.00 to 2.25 Å and 1 Si at 2.28 Å. A 3-fold site of N is empty, 1.01 Å from the N and 1.30 Å from the Ir. Those two atoms are 2.09 Å apart.", "relaxation_energy_eV": {"HSE06": 1.16, "DD-r²SCAN": 1.28, "HISS": 1.39, "r²SCAN": 1.01}, "phonon_energy_meV": {"HSE06": 26, "DD-r²SCAN": 26, "HISS": 27, "r²SCAN": 25}, "Huang_Rhys_factor": {"HSE06": 38.0, "DD-r²SCAN": 43.0, "HISS": 45.0, "r²SCAN": 34.0}}, {"charge": -4, "net_spin_μB": 1, "structure_in_HSE06": "One N lies between the sites, with 3 Si at 1.76 to 1.84 Å and 1 Ir at 2.08 Å. One Ir lies 0.71 Å from a 4-fold site of Si, with 4 N at 2.03 to 2.29 Å and 2 Si at 2.26 to 2.41 Å. A 3-fold site of N is empty, 1.14 Å from the N and 1.11 Å from the Ir. Those two atoms are 2.08 Å apart.", "relaxation_energy_eV": {"HSE06": 1.11, "DD-r²SCAN": 1.18, "HISS": 1.14, "r²SCAN": 1.13}, "phonon_energy_meV": {"HSE06": 27, "DD-r²SCAN": 26, "HISS": 25, "r²SCAN": 28}, "Huang_Rhys_factor": {"HSE06": 35.0, "DD-r²SCAN": 39.0, "HISS": 38.0, "r²SCAN": 34.0}}], "electron_capture": {"reaction": "Ir_Si(-3) + e⁻ → Ir_Si(-4)", "centre": "repulsive", "energy_released_eV": {"HSE06": 1.28, "DD-r²SCAN": 1.97, "HISS": 1.48, "r²SCAN": 1.3}, "barrier_on_the_curves_eV": {"HSE06": 0.01, "HISS": 0.05, "r²SCAN": 0.01}, "Marcus's_barrier_eV": {"HSE06": 0.0, "DD-r²SCAN": 0.11, "HISS": 0.01, "r²SCAN": 0.01}, "emitted_light_eV": {"HSE06": 0.17, "DD-r²SCAN": 0.79, "HISS": 0.34, "r²SCAN": 0.17}, "its_width_at_0_K_eV": {"DD-r²SCAN": 0.48}, "absorbed_light_that_frees_the_carrier_eV": {"HSE06": 2.45, "DD-r²SCAN": 3.25, "HISS": 2.87, "r²SCAN": 2.31}, "doubts_on_the_cross_section": "The coupling along the line is very weak, as it is where symmetry forbids it, so other vibrations, or a band just past the edge, may carry the capture. A point charge overstates the repulsion of so heavy or weakly screened a carrier.", "direct_multiphonon_cross_section_at_300_K_cm²": {"HSE06": 3.2e-23, "DD-r²SCAN": "under 1e-24", "HISS": 1.8e-23, "r²SCAN": 3e-23}, "in_HSE06": {"coupling_eV_per_u½Å": 0.0034, "coupling_taken_at": "Ir_Si(-4)", "Sommerfeld_factor_at_300_K": 1.1e-07, "coefficient_at_300_K_cm³_per_s": 4.4e-16, "cross_section_cm²": {"150 K": "under 1e-24", "450 K": 3e-22}, "its_activation_energy_near_300_K_eV": 0.16}}, "hole_capture": {"reaction": "Ir_Si(-4) + h⁺ → Ir_Si(-3)", "centre": "attractive", "energy_released_eV": {"HSE06": 4.48, "DD-r²SCAN": 4.98, "HISS": 5.14, "r²SCAN": 3.69}, "barrier_on_the_curves_eV": {"HSE06": "over 2.5", "DD-r²SCAN": "over 2.5", "HISS": "over 2.5", "r²SCAN": "not found, as too few points count"}, "Marcus's_barrier_eV": {"HSE06": 2.46, "DD-r²SCAN": "over 2.5", "HISS": "over 2.5", "r²SCAN": 1.61}, "emitted_light_eV": {"HSE06": 3.32, "DD-r²SCAN": 3.7, "HISS": 3.76, "r²SCAN": 2.68}, "its_width_at_0_K_eV": {"HSE06": 0.49, "DD-r²SCAN": 0.49, "HISS": 0.51, "r²SCAN": 0.47}, "absorbed_light_that_frees_the_carrier_eV": {"HSE06": 5.6, "DD-r²SCAN": 6.16, "HISS": 6.28, "r²SCAN": 4.82}, "doubts_on_the_cross_section": "In HSE06 the capture releases over three times its relaxation energy, where one vibration gives far too little, and other routes usually take over. An attractive centre often captures much faster through its hydrogen-like states.", "direct_multiphonon_cross_section_at_300_K_cm²": {"HSE06": "under 1e-24", "DD-r²SCAN": "under 1e-24", "HISS": "under 1e-24"}, "in_HSE06": {"coupling_eV_per_u½Å": 0.0067, "coupling_taken_at": "Ir_Si(-3)", "Sommerfeld_factor_at_300_K": 82.0}}, "agreement_between_methods": {"the_level_lies": {"in the gap's upper half": "HSE06, DD-r²SCAN, HISS and r²SCAN"}, "the_lower_barrier_on_the_curves_is": {"the electron's": "HSE06, DD-r²SCAN and HISS"}, "the_electron's_capture_is": {"inverted": "HSE06, DD-r²SCAN, HISS and r²SCAN"}, "the_hole's_capture_is": {"inverted": "HSE06, DD-r²SCAN, HISS and r²SCAN"}, "range_of_λ_among_the_hybrids_as_percent_of_its_mean": 10}, "atoms_in_HSE06": {"orbital_that_takes_the_carrier": "By Löwdin's projections at x = 0.5 and one k-point, which can make like atoms differ, it has 55% on Ir1 (mostly d), 17% on N3 (mostly p) and 6% on Si2 (mostly p), and 1% on the half of the atoms that is furthest from the defect.", "bonds_and_near_distances_that_change_most_Å_from_-3_to_-4": ["Si2–Ir1 2.853 → 2.405", "N3–Ir1 2.017 → 2.246", "N1–Si3 1.909 → 1.839", "Si2–N5 1.704 → 1.770", "N6–Si2 1.765 → 1.821", "N1–Si2 1.701 → 1.756"], "columns": "atom | place at x = 0, in Å from the defect's middle | move to x = 1, in Å | moments at x = 0 and 1, in μB | Bader charges likewise", "nearest_atoms": ["Ir1 | -0.38 -0.67 0.80 | -0.09 0.18 -0.11 | 0.00 0.67 | 0.16 -0.31", "N1 | 0.61 0.56 -0.57 | 0.13 -0.08 -0.13 | 0.00 0.00 | -2.18 -2.14", "Si1 | -0.15 -0.85 -1.46 | 0.01 -0.01 -0.06 | 0.00 0.00 | 3.02 3.03", "Si2 | -0.26 1.98 -0.25 | -0.06 -0.22 0.10 | 0.00 0.05 | 3.16 3.02", "Si3 | 2.31 1.38 -0.28 | 0.00 -0.04 -0.01 | 0.00 0.00 | 3.18 3.17", "N2 | -1.71 -2.09 1.29 | 0.02 0.08 -0.02 | 0.00 0.04 | -2.15 -2.18", "N3 | 1.20 -1.87 1.11 | 0.02 -0.01 0.05 | 0.00 0.09 | -2.01 -2.17", "N4 | -0.19 0.21 2.87 | -0.05 0.01 -0.02 | 0.00 0.01 | -2.26 -2.26", "N5 | 1.25 2.77 -0.16 | -0.05 -0.09 0.06 | 0.00 0.00 | -2.39 -2.38", "N6 | -1.22 2.27 1.20 | 0.01 0.17 0.08 | 0.00 0.03 | -2.38 -2.38"]}, "curves_in_HSE06": {"columns": "x | Q in u½Å | the cell's energy in eV above its own minimum, of Ir_Si(-3) | of Ir_Si(-4). Brackets mark a point that the curve leaves out, as one charge's electrons are changing their state there or before it, and a dash one that wasn't obtained.", "points": ["-1.22 | -4.78 | 2.617 | 4.906", "-0.92 | -3.63 | 1.420 | 3.492", "-0.63 | -2.49 | 0.625 | 2.412", "-0.35 | -1.38 | 0.179 | 1.618", "0.00 | 0.00 | 0.000 | 0.907", "0.25 | 0.98 | 0.074 | 0.541", "0.50 | 1.97 | 0.271 | 0.265", "0.75 | 2.95 | 0.564 | 0.075", "1.00 | 3.94 | 0.955 | 0.000", "1.35 | 5.33 | 1.758 | 0.212", "1.58 | 6.21 | 2.509 | 0.641", "1.81 | 7.13 | 3.607 | 1.444", "2.03 | 8.01 | 5.050 | 2.651"]}, "host_crystal": {"primitive_cell_Å": ["0.0000 0.0000 -2.9061", "3.8027 -6.5865 0.0000", "-7.6055 0.0000 0.0000"], "supercell_matrix": [[0, 2, 1], [0, 1, -1], [-4, -1, 0]], "nearest_image_Å": 13.2, "means_over_directions_in_r²SCAN": {"optical_permittivity": 4.02, "static_permittivity": 7.75, "mean_longitudinal_optical_phonon_meV": 130}, "masses_of_one_band_and_valley_in_HSE06": {"electron": {"density_of_states": 0.71, "harmonic_mean": 0.47}, "hole": {"density_of_states": 1.0, "harmonic_mean": 0.96}}}, "notes_on_the_results": {"notes_with_values_in_HSE06_unless_they_name_another_method": ["At the other charge's structure Ir_Si(-3) has a lower electronic state than the one whose values are given: by 0.09 eV in DD-r²SCAN (net spin 2 μB) and 0.06 eV in HISS (net spin 2 μB).", "In HSE06, DD-r²SCAN, HISS and r²SCAN the charge correction of Ir_Si(-4) is large or fits poorly, so the level is less sure."]}, "run_times": ["HSE06 relaxation and search for lower electronic states in our DFT code, 3 runs (168 atoms): 22 to 35 s each on one H200.", "HSE06 in our DFT code: both charges' relaxations, the points of both curves, and the searches for lower electronic states (168 atoms): 160 s on one H200.", "HSE06 relaxation of the perfect supercell, and band edges in the primitive cell, in our DFT code (168 atoms): 27 s on one H200.", "HSE06 electron–phonon couplings with the band edges in our DFT code (168 atoms): 88 s on one H200.", "DD-r²SCAN in our DFT code: both charges' relaxations, the points of both curves, and the searches for lower electronic states (168 atoms): 281 s on one H200.", "DD-r²SCAN relaxation of the perfect supercell, and band edges in the primitive cell, in our DFT code (168 atoms): 15 s on one H200.", "HISS in our DFT code: both charges' relaxations, the points of both curves, and the searches for lower electronic states (168 atoms): 233 s on one H200.", "HISS relaxation of the perfect supercell, and band edges in the primitive cell, in our DFT code (168 atoms): 37 s on one H200.", "r²SCAN in our DFT code: both charges' relaxations, the points of both curves, and the searches for lower electronic states (168 atoms): 622 s on 32 vCPUs (AMD EPYC).", "r²SCAN relaxation of the perfect supercell, and band edges in the primitive cell, in our DFT code (168 atoms): 10 s on 32 vCPUs (AMD EPYC)."]}